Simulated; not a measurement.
{"what": "The least recoil energy that knocks GaCl off a surface, as in sputtering and in the ion step of plasma atomic layer etching", "surface": "bare amorphous InGaZnO₄, then modified (added HCl: 7 in the cell, or 6.0 per nm²)", "kick": "It's given to the group GaCl, led by its Ga, with ligands that it shared with its neighbours, along the outward normal. All its atoms get the same velocity, whereas a real collision usually hits one. Of a recoil of the Ga alone, only 66% would be the motion of the group as a whole, so its threshold could be quite different.", "series": "Other records change the material, its ending, the modifier, its coverage, the kicked atoms or the angle.", "method": "Born–Oppenheimer molecular dynamics in plane-wave PAW DFT, with r²SCAN in VASP, a cutoff of 400 eV and no dipole correction. It has Γ alone, Gaussian smearing of 0.08 eV, whose free energy it follows, and the PAW files Cl, Ga_d, H, In_d, O and Zn.", "search": "The kicked atoms are given one common velocity, and the rest start still, at 0 K. Velocity Verlet moves them on VASP's forces, with no thermostat and a time step that keeps each move under about 0.1 Å. As bonds stretch, the electrons are solved again from spin-polarised starts, and a lower state is taken. A trial near the threshold then goes back to about where that state became the lower. The energy that it still gains is added to the outward motion of the kicked atoms and their ligands. A trial ends once the leading atom has turned back, or has come clear, with whatever it carries, by 2.5 Å more than the covalent radii's sum and at least 4 Å, or by 0.8 Å less once it's over the whole slab and pulled by under 0.2 eV/Å. One that does neither in 1.6 ps or 700 steps, or that nears the slab's next image, counts as not leaving. One that is clear counts as leaving if it has energy to spare. That is its kinetic energy along the normal, less the binding that remains and the numerical drift of the total energy, of which a hot molecule, or one with atoms that weren't kicked, is charged only its rise's share. The binding comes from the slab and the fragment calculated apart, each neutral and as it stands. Kicks are tried until one that takes it off and one that doesn't lie within 6%. That assumes that a stronger kick never does less, which can fail where the atom runs into others or can take them with it. Where that seemed likely, a weaker kick was tried too.", "limits": "This is one site and one direction, and counts only the first flight. What leaves is taken to be neutral, and the electrons stay in their lowest state that was found. Their total spin is free to change, which a real flight may be too quick for, and would then cost more. There are no vibrations, which would spread the threshold, and no spin–orbit coupling, which would lower it for a heavy open-shell atom. It isn't the ion energy at which sputtering begins, since an ion passes on only part of its energy, and that has to be turned outwards.", "check_against_measurements": "Three thresholds in r²SCAN were checked against electron-beam damage. A threshold's largest part is the energy to free an atom, which was checked by 24 elements' cohesive energies, without zero-point or spin–orbit terms. In r²SCAN those are a mean of 0.36 eV (6%) off, and the differences between elements 0.51 eV (25%), of which 94% have the right sign. The three thresholds meet the marks that were set beforehand, and those differences miss theirs, of 20%. Neither check has a surface of this sort, so it's unchecked.", "slab": "Ga₁₂In₁₂Zn₁₂Cl₇H₁₃O₅₁, over 116 Å². The slab was cut from a glass that the learned potential PET-MAD-S 1.6 quenched from the melt, and that r²SCAN+rVV10 relaxed to zero stress. Its lower part is held, and carries three split water molecules. That potential placed the water, and annealed the slab, and r²SCAN+rVV10 then chose among several forms. Of the surface before its modification: This is one patch of 1.2 nm² of one glass, whose sites differ from each other and from other patches'. The modified layer is the lowest, in r²SCAN+rVV10 in our DFT code, of those that learned potentials proposed after 10,162 trial structures. A plasma leaves a layer that is less ordered, and often thicker. Its lattice is r²SCAN+rVV10's, from our DFT code. Its free atoms were relaxed in r²SCAN in VASP, to a largest force of 0.04 eV/Å.", "threshold_in_r²SCAN": {"eV": 13.9, "between_eV": [13.54, 14.28], "found": "as the middle of those two kicks, to within 2.7%", "the_Ga_leaves_just_above_it_as": "GaCl₂(OH)"}, "the_kicked_atoms": {"about": "In r²SCAN, before the kick. Bonds are judged by distance, up to 1.25 times the covalent radii's sum, but none is counted between a compound's cations, and only one for an H on a non-metal. Bader's charges scatter by about 0.1 e between like atoms.", "kicked_mass_Da": 105.2, "depth_of_the_Ga_under_the_highest_atom_Å": 3.52, "bonds_to_the_rest_Å": {"Ga–O": [1.89, 1.92, 1.94, 1.94], "Cl–Zn": [2.27]}, "bonds_within_the_group_Å": {"Ga–Cl": [2.43]}, "in_the_way": "Going straight, a kicked Ga would pass 2.65 Å from Zn 70. They're 3.19 Å apart at rest, and their covalent radii sum to 2.44.", "Bader_charges_e": {"the_kicked_Ga": 1.91, "the_whole_group": 1.3, "mean_of_the_atoms_that_hold_it": {"O": -1.28, "Zn": 1.19}}, "the_slab's_gap_on_these_k_points_eV": 2.16}, "frozen_removal_energy": {"about": "The energy to take the kicked atoms far away with every atom frozen, theirs and the slab's, as single points on the r²SCAN structure. The slab and the free atoms are each neutral, and each the lowest that a few starting spins led to. The other methods start from r²SCAN's electronic states, and only rVV10 has long-range dispersion. Nothing relaxes, so it's more than a desorption energy.", "eV": {"r²SCAN": 9.99, "r²SCAN+rVV10": 10.42, "PBEsol": 9.58, "RPBE": 7.4, "HSE06": 10.0}, "the_methods": "agree that it costs energy", "spread_eV": 3.01, "spread_%_of_r²SCAN's": 30.2, "moments_in_r²SCAN_μB": {"free GaCl": 0, "the slab that is left": 2.0}}, "trials_in_r²SCAN": [{"kick_eV": 13.54, "outcome": "the Ga turned back", "after_fs": 333, "steps_calculated": 222, "highest_rise_of_the_group's_centre_Å": 4.77, "drift_of_the_total_energy_%_of_the_kick": 6.1}, {"kick_eV": 14.28, "outcome": "GaCl₂(OH) leaves", "after_fs": 313, "steps_calculated": 209, "highest_rise_of_the_group's_centre_Å": 5.99, "binding_that_remains_eV": 0.1, "spare_eV": 0.4, "drift_of_the_total_energy_%_of_the_kick": 5.6}], "the_slowest_flight_that_left": {"about": "In r²SCAN, after the kick of 14.28 eV. The rise, the kinetic energy and the pull are along the normal, for the centre of mass of the kicked atoms with any ligands that hung on them, less any that have broken away. Their moment is that within the PAW spheres, which hold only part of it.", "columns": ["fs", "rise_Å", "kinetic_energy_eV", "the_cell's_potential_energy_eV", "pull_back_eV_per_Å", "moment_μB"], "rows": [[10.3, 0.52, 12.96, 1.27, 4.06, 0.0], [20.8, 1.01, 10.69, 3.03, 4.99, 0.0], [32.8, 1.5, 8.12, 4.44, 5.23, 0.0], [47.8, 2.03, 5.5, 5.79, 4.36, 0.0], [64.3, 2.51, 4.08, 6.92, 1.55, 0.0], [83.8, 3.02, 3.16, 7.98, 2.26, 0.0], [106.3, 3.51, 2.26, 7.56, 1.04, 0.0], [133.3, 4.02, 1.49, 8.51, 2.36, 0.0], [167.8, 4.51, 1.19, 9.31, -1.8, 0.0], [202.3, 5.02, 0.86, 7.74, 1.32, 0.0], [248.8, 5.51, 0.24, 8.37, 1.32, 0.0]], "hardest_pull_eV_per_Å": 5.28, "at_a_rise_of_Å": 1.45, "as_GaCl₂(OH)_comes_clear": {"angle_from_the_normal_deg": 40, "kinetic_energy_of_its_sideways_motion_eV": 0.51, "kinetic_energy_of_its_rotation_and_vibration_eV": 1.36, "kinetic_energy_of_the_slab_eV": 3.5, "largest_move_of_an_atom_of_the_slab_Å": 1.75}}, "tests_of_the_method": {"The frozen removal energy in r²SCAN on a shifted 2×2 mesh": {"eV": 10.01, "difference_eV": 0.02, "difference_%": 0.2}}, "structure": {"about": "In Å, with atoms counted from 0.", "cell": [[10.829, 0.0, 0.0], [0.318, 10.751, 0.0], [0.0, 0.0, 26.7]], "symbols": ["O", "O", "Zn", "Zn", "O", "In", "In", "O", "O", "O", "Zn", "O", "O", "In", "Ga", "Ga", "O", "O", "O", "O", "O", "Zn", "O", "In", "In", "O", "O", "O", "O", "In", "O", "In", "Zn", "O", "Ga", "Zn", "In", "O", "Zn", "O", "O", "H", "H", "O", "H", "H", "O", "H", "H", "In", "O", "O", "O", "O", "Ga", "O", "O", "Zn", "O", "O", "Ga", "O", "O", "O", "O", "Ga", "Ga", "In", "Zn", "O", "Zn", "In", "In", "Ga", "O", "O", "O", "O", "Ga", "O", "O", "Zn", "O", "Zn", "O", "O", "O", "O", "O", "Ga", "O", "Ga", "Ga", "H", "H", "H", "Cl", "Cl", "Cl", "Cl", "H", "Cl", "H", "H", "Cl", "Cl", "H"], "positions": [[8.868, 9.608, 3.05], [4.489, 2.702, 5.114], [3.717, 7.121, 3.902], [6.086, 3.032, 4.03], [6.423, 4.947, 3.963], [3.377, 4.463, 5.578], [2.622, 1.39, 5.402], [1.716, 3.176, 5.243], [3.888, 10.652, 4.162], [0.259, 7.92, 5.051], [0.766, 6.134, 4.088], [2.601, 5.678, 4.016], [10.501, 5.272, 5.447], [7.698, 0.346, 4.124], [4.83, 9.322, 5.173], [9.493, 8.29, 4.071], [5.386, 7.717, 4.442], [3.435, 8.628, 6.243], [8.09, 4.944, 6.619], [6.345, 10.305, 5.376], [8.415, 7.617, 5.45], [1.709, 9.127, 5.236], [9.246, 10.39, 5.787], [6.727, 6.307, 5.645], [10.23, 7.105, 6.838], [7.258, 2.042, 5.269], [2.184, 5.177, 7.183], [3.678, 0.929, 7.12], [9.913, 2.411, 6.734], [0.573, 3.853, 6.89], [4.987, 5.459, 6.582], [7.68, 9.351, 6.783], [4.381, 7.154, 7.381], [0.994, 0.127, 5.881], [10.218, 0.599, 6.681], [8.079, 2.971, 6.749], [5.629, 1.426, 6.6], [6.286, 7.765, 7.385], [2.419, 8.978, 7.968], [6.467, 2.804, 7.964], [10.09, 6.826, 2.95], [9.985, 6.903, 2.0], [9.552, 5.044, 5.396], [6.706, 1.677, 2.732], [6.159, 1.301, 2.038], [6.772, 5.285, 3.134], [2.513, 8.651, 3.381], [1.832, 8.44, 2.737], [3.297, 10.146, 3.561], [2.274, 5.425, 9.266], [0.557, 8.528, 7.852], [3.274, 7.318, 8.896], [10.392, 5.51, 8.191], [7.174, 5.723, 9.202], [10.294, 9.337, 9.11], [8.762, 8.33, 8.492], [6.627, 0.094, 8.009], [5.652, 4.57, 8.296], [3.06, 10.12, 9.334], [1.524, 2.369, 8.205], [2.915, 1.227, 8.899], [9.982, 0.348, 8.558], [4.226, 4.633, 9.641], [4.428, 1.759, 9.895], [8.967, 3.395, 9.472], [8.672, 4.939, 8.474], [7.108, 7.544, 9.07], [6.51, 1.299, 9.635], [4.11, 8.563, 10.107], [3.209, 8.859, 11.861], [7.141, 1.18, 13.088], [1.684, 2.668, 12.175], [10.748, 2.155, 9.549], [4.776, 3.364, 10.829], [5.476, 9.213, 12.98], [8.258, 8.054, 11.921], [1.592, 1.296, 10.611], [11.945, 6.621, 10.666], [8.401, 3.514, 11.325], [7.356, 10.956, 11.382], [1.064, 4.082, 10.589], [-0.868, 8.924, 12.444], [9.795, 2.187, 11.54], [1.89, 10.189, 11.101], [3.733, 3.267, 12.376], [6.621, 2.97, 10.999], [6.035, 8.529, 10.181], [9.127, 5.247, 11.719], [10.979, 9.249, 10.813], [7.97, 6.385, 12.718], [0.791, 4.315, 13.174], [6.872, 9.224, 11.663], [11.024, 5.385, 11.716], [4.523, 9.049, 12.621], [5.43, 10.047, 13.527], [11.696, 7.574, 10.684], [8.011, 3.187, 13.698], [8.192, 6.491, 14.846], [8.906, -0.229, 13.889], [5.226, 1.138, 14.251], [9.731, 1.506, 12.233], [12.316, 0.772, 13.664], [0.308, 4.318, 14.011], [2.738, 8.104, 12.25], [5.879, 5.884, 12.261], [0.37, 7.306, 13.446], [4.186, 2.75, 13.078]], "held_atoms": [0, 1, 2, 3, 4, 5, 6, 7, 8, 9, 10, 11, 12, 13, 14, 15, 16, 17, 18, 19, 20, 21, 22, 23, 24, 25, 26, 27, 28, 29, 30, 31, 32, 33, 34, 35, 36, 37, 38, 39, 40, 41, 42, 43, 44, 45, 46, 47, 48], "kicked_atoms": [78, 96], "direction_of_the_kick": [0, 0, 1], "moves_of_over_0.2_Å_by_the_end_of_the_trial_at_14.28_eV": {"In 49": [0.17, 0.14, 0.04], "O 51": [0.22, 0.09, 0.13], "O 56": [0.16, 0.1, -0.08], "O 58": [-0.4, 0.04, 0.06], "O 59": [-0.11, -0.01, 0.45], "O 62": [-0.14, -0.36, -0.09], "O 63": [-0.26, -0.56, 0.09], "O 64": [0.02, -0.41, -0.25], "Ga 65": [-0.01, -0.23, 0.16], "In 67": [0.64, 0.18, -0.16], "Zn 68": [0.15, 0.28, 0.03], "O 69": [0.26, 0.41, 0.01], "Zn 70": [-0.2, 0.35, -0.63], "In 71": [-0.31, -0.6, 0.88], "In 72": [-0.12, -0.09, 0.54], "Ga 73": [-0.41, -0.43, -0.14], "O 74": [0.14, 0.6, -0.24], "O 75": [-0.1, -0.06, 0.3], "O 76": [-0.83, -0.49, 0.84], "O 77": [0.11, -0.73, 0.32], "Ga 78": [0.0, 1.8, 6.61], "O 79": [0.5, -0.01, -0.25], "O 80": [-1.02, -0.83, 1.15], "Zn 81": [0.17, -0.67, 0.1], "O 82": [-1.14, 1.45, 6.07], "Zn 83": [-0.17, -0.31, -0.03], "O 84": [-0.48, -0.55, -0.09], "O 85": [-0.41, -0.3, 0.09], "O 86": [0.16, 0.06, 0.14], "O 87": [0.48, 0.65, 0.92], "O 88": [-0.07, -0.46, 0.0], "Ga 89": [-0.16, -0.11, -0.08], "O 90": [0.46, 0.0, 0.67], "Ga 91": [0.29, 0.24, 0.06], "Ga 92": [0.09, -0.5, 0.7], "H 93": [0.07, 0.65, -0.24], "H 94": [0.23, 0.26, 0.04], "H 95": [-0.12, -0.83, 0.16], "Cl 96": [2.38, 3.15, 4.77], "Cl 97": [-0.77, 0.55, 1.96], "Cl 98": [-0.19, -0.19, -0.11], "Cl 99": [0.79, 0.98, 0.1], "H 100": [-1.31, 1.86, 4.48], "Cl 101": [0.6, 0.08, 1.28], "H 102": [1.03, 0.49, 0.65], "H 103": [0.48, 0.47, 0.26], "Cl 104": [0.14, -0.36, 1.42], "Cl 105": [0.81, 0.42, 0.09], "H 106": [-0.34, 0.1, -0.03]}}, "run_times": ["r²SCAN relaxation in VASP (107 atoms): 920 s on 32 vCPUs (Intel Xeon).", "single point in VASP (r²SCAN), 5 runs (102 to 107 atoms): 133 to 1,349 s each on 32 vCPUs (AMD EPYC).", "single points of a free atom or molecule in VASP, in several spin states (r²SCAN), 2 runs (2 to 5 atoms): 77 to 169 s each on 16 vCPUs (AMD EPYC).", "a leg of a r²SCAN trajectory in VASP, 7 runs (107 atoms): 2,116 to 4,583 s each on 32 vCPUs (AMD EPYC, Intel Xeon).", "single points in VASP (r²SCAN, r²SCAN+rVV10, PBEsol, RPBE), 2 runs (105 to 107 atoms): 960 to 1,590 s each on 32 vCPUs (AMD EPYC, Intel Xeon).", "single points of a free atom or molecule in VASP, in several spin states (r²SCAN, r²SCAN+rVV10, PBEsol, RPBE) (2 atoms): 82 s on 16 vCPUs (AMD EPYC).", "r²SCAN single point in VASP, with Bader's charges by critic2 (107 atoms): 162 s on 32 vCPUs (Intel Xeon).", "single points in VASP (r²SCAN, HSE06), 2 runs (105 to 107 atoms): 874 to 2,978 s each on 32 vCPUs (AMD EPYC).", "single points of a free atom or molecule in VASP, in several spin states (r²SCAN, HSE06) (2 atoms): 97 s on 16 vCPUs (Intel Xeon)."]}